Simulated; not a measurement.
{"formula": "AcPtSn2", "space_group": "Cmcm", "property": "plasma frequency and Fermi velocity", "method": {"name": "r²SCAN", "program": "The DFT code and BoltzTraP2 26.3.1", "known_error": "In our tests on 28 metals, its plasma frequencies missed the measured ones by 13% in the median and were mostly too high, most of all in the magnets Fe and FeSn, at 1.7 and 2.6 times the measured."}, "notes": ["BoltzTraP2 interpolated the bands from 1212 irreducible k-points. The sums over the Fermi surface are at 300 K, without spin–orbit coupling. The plasma frequency is Drude's, unscreened. All electrons are taken to have one mean free path λ, which isn't calculated. Correlations that make electrons heavier are left out."], "caution": "The crystal's structure or ground state is in some doubt; see the notes after the results.", "values": {"plasma_frequency_eV": 4.15, "rms_fermi_velocity_1e5_m_per_s": 6.89, "resistivity_times_mean_free_path_1e-16_ohm_m2": 20.5, "lowest_plasma_frequency_eV": 2.81, "highest_plasma_frequency_eV": 4.77, "resistivity_times_mean_free_path_along_best_axis_1e-16_ohm_m2": 16.2, "resistivity_times_mean_free_path_along_worst_axis_1e-16_ohm_m2": 40.0}, "structure": {"cell": {"a": 4.667, "b": 19.175, "c": 4.748}, "sites": [["Ac", "4c", 0, 0.1101, 0.25], ["Pt", "4c", 0, 0.3207, 0.25], ["Sn", "4c", 0, 0.4586, 0.25], ["Sn", "4c", 0, 0.7491, 0.25]], "relaxed_in": "r²SCAN", "starting_structure": "a calculated one, made by putting other elements into a structure from the Materials Project or the Crystallography Open Database and relaxing it with the learned potential PET-OMat"}, "ground_state": {"method": "r²SCAN", "program": "dft", "energy_above_hull_meV_per_atom": 0, "magnetic_order": "none"}, "notes_on_the_results": {"notes": ["The plasma frequency is 4.77 eV along a, 4.60 along c and 2.81 along b, with a root mean square of 4.15. On their own k-mesh, these sums have 0.37 states per eV and atom at the Fermi level.", "The resistivity times λ is 16.2 × 10⁻¹⁶ Ω m² along c, 16.6 along a and 40.0 along b, with a harmonic mean of 20.5.", "The remaining notes are on the crystal's structure and ground state.", "Learned potentials relaxed some other structures of this formula and put them higher, and DFT didn't calculate them, so one may still be lower."]}, "run_times": {"this_property": ["r²SCAN single point with band energies (8 atoms, 200 k-points, bands at 79 k-points): 72 s on 4 vCPUs (Intel Xeon).", "r²SCAN single point with band energies, 6 runs (8 atoms, 200 k-points): from 25 s (bands at 192 k-points) to 2.2 min (bands at 1,212 k-points) on 16 vCPUs (Intel Xeon), summing to 4.8 min.", "BoltzTraP2, band interpolation and Boltzmann transport, 4 runs (8 atoms, 5 bands): from 5 s (79 irreducible k-points) to 15 s (1,212 irreducible k-points) on 4 vCPUs (AMD EPYC), summing to 34 s.", "Together these used 84 vCPU-minutes."]}}